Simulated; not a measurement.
{"formula": "Sr2InTeSe5", "space_group": "Cmc2_1", "property": "Bader charges", "method": {"name": "r²SCAN+rVV10, with Bader's analysis of the density", "program": "our DFT code", "known_error": "In our tests on over 100 crystals, our DFT code's and VASP's mean charges of an element differed by 0.01 e in the median, and by about 0.3 e at most, in perchlorates, where our DFT code's match a calculation with all the electrons."}, "notes": ["Sites are numbered by element in the order of the structure's list, and are given only where an element's atoms differ by 0.05 e or more.", "A Bader charge is not an oxidation state: in a salt it's usually smaller, and in an alloy it also counts how the atoms share the space.", "Our own script averages the atoms' charges, and gives any maximum of the density on a bond between two like atoms of a non-metal or metalloid to those atoms.", "Electrons between the atoms, as in an electride, count as an atom's unless the density has a maximum there.", "The values leave out spin–orbit coupling."], "values": {"mean_charges_e": {"Sr": 1.54, "In": 1.08, "Te": 0.62, "Se": -0.96}, "charges_of_unlike_sites_e": {"Se1": -0.88, "Se2": -0.68, "Se3": -1.07, "Se4": -0.97, "Se5": -1.18}, "mean_basin_volumes_Å3": {"Sr": 20.0, "In": 19.9, "Te": 25.7, "Se": 33.7}}, "structure": {"cell": {"a": 4.427, "b": 18.115, "c": 12.673}, "sites": [["Sr", "4a", 0, 0.1054, 0], ["Sr", "4a", 0, 0.1326, 0.3739], ["In", "4a", 0, 0.4349, 0.2505], ["Te", "4a", 0, 0.2201, 0.6514], ["Se", "4a", 0, 0.0473, 0.637], ["Se", "4a", 0, 0.2797, 0.0376], ["Se", "4a", 0, 0.3114, 0.3542], ["Se", "4a", 0, 0.3609, 0.6864], ["Se", "4a", 0, 0.4858, 0.9187]], "relaxed_in": "r²SCAN+rVV10", "starting_structure": "a calculated one from the Alexandria database"}, "ground_state": {"method": "r²SCAN+rVV10", "program": "our DFT code", "energy_above_hull_meV_per_atom": 75, "magnetic_order": "none"}, "run_times": {"this_property": ["Our DFT code, r²SCAN+rVV10 single point with Bader charges (18 atoms, 180 k-points): 50 s on 16 vCPUs (AMD EPYC)."]}}